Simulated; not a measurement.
{"formula": "Zn8Se7S", "space_group": "F-43m", "property": "second-order optical susceptibility", "method": {"name": "r²SCAN perturbation theory to third order, for the electrons at low frequency with the ions held", "program": "The DFT code, with our own scripts for the figures over directions", "known_error": "In our tests on 17 crystals with gaps over 1.5 eV in r²SCAN, a main entry was typically 15% from the one measured with infrared light and at worst 3 times it, in NaNO₂, and small entries were far rougher."}, "notes": ["The response has local fields but no excitons, and keeps r²SCAN's own gap, which is about 1.9 eV on its k-mesh, though a mesh can miss the band edges.", "d is half of χ⁽²⁾, in Voigt's notation with x, y and z along a, b and c. Symmetry, and Kleinman's at low frequency, gives the entries that aren't listed, and all change sign in the inverted crystal.", "A powder's d is Kurtz and Perry's root mean square over orientations, which ignores phase matching. The largest d is a size, without its sign.", "A direction in square brackets is a lattice vector's.", "The remaining notes are on the crystal's structure and ground state.", "The gap in r²SCAN is typically 20 to 30% too narrow, by our tests."], "values": {"powder_d_pm_per_V": 17.7, "largest_d_with_pump_and_harmonic_polarised_alike_pm_per_V": 24.1, "light_polarised_for_that_d": "along [111]", "d_pm_per_V": {"d14": -20.9}, "refractive_index": 2.506, "miller_ratio_pm_per_V": 0.12}, "structure": {"cell": {"a": 11.264}, "sites": [["Zn", "16e", 0.1252, 0.1252, 0.1252], ["Zn", "16e", 0.6216, 0.6216, 0.6216], ["Se", "4a", 0, 0, 0], ["Se", "24g", 0.5006, 0.25, 0.25], ["S", "4b", 0.5, 0.5, 0.5]], "relaxed_in": "r²SCAN", "starting_structure": "an ordered model of a disordered alloy, made by putting other elements into a structure from the Materials Project or the Crystallography Open Database and relaxing it with the learned potential PET-OMat"}, "ground_state": {"method": "r²SCAN", "program": "dft", "energy_above_hull_meV_per_atom": 5, "magnetic_order": "none"}, "notes_on_the_results": {"notes": ["Miller's ratio is the powder's d over the cube of the mean linear susceptibility. The run bounds its own numerical error at 0.01 pm/V in an entry of d."]}, "run_times": {"this_property": ["r²SCAN DFPT Raman tensors and χ⁽²⁾ with their ground state (16 atoms, 3×3×3 k-mesh, 6×6×6 k-mesh for the density and further k-points of its own for the field's response): 7.3 min on 16 vCPUs (AMD EPYC)."]}}